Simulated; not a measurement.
{"series": "Monolayers of SnS's type, with Sn and Se above, X and Te below", "what_changes": "the element X", "about": "These values are gathered from the members' own records, and the series may have further members that aren't given here. A pair of members is compared in the methods that have both. The methods disagree on it if two put it in opposite orders, each by more than any stated margin, and it's otherwise too close to tell if one is within that margin. Signs are counted likewise. A percentage is null where the mean size is within the margin. Agreement between methods doesn't show that they're right.", "quantities": [{"quantity": "the size of the polarisation along x, in pC/m", "methods_and_checks": ["Plane-wave PAW DFT in VASP, for free-standing layers with static nuclei, each in its method's own structure. Any values in HSE06 or the RPA are instead single points on the r²SCAN+rVV10 structures. Each layer's type of structure is assumed, and it may never have been made in that form. The layer has two puckered planes, in a rectangular cell of 4 atoms. Its polar shift is the metals' along x (armchair), against the chalcogens that they face across the layer. The barrier is the top of the path over the polar form, with that form's lattice held. A free lattice could instead turn its polar axis by way of the form with the shift along the diagonal, which lies far lower. Polarisations, energies and gaps weren't checked against measurements. r²SCAN+rVV10's polar displacements are 21% off those measured in bulk crystals."], "members": [{"member": "PbSnSeTe (Sn and Se above, Pb and Te below)", "note": "In r²SCAN+rVV10 another form lies lower. In LDA its energies are single points with 20×20 k-points, which is finer than in most cases.", "r²SCAN+rVV10": 235.0, "r²SCAN": 252.0, "PBEsol": 182.0, "LDA": 182.0, "HSE06": 231.0}, {"member": "Sn₂SeTe (Sn and Se above, Sn and Te below)", "note": "In PBEsol and LDA its energies are single points with 20×20 k-points, which is finer than in most cases.", "r²SCAN+rVV10": 291.0, "r²SCAN": 323.0, "PBEsol": 172.0, "LDA": 171.0, "HSE06": 286.0}], "agreement": {"margin": 2.0, "all methods": {"on_each_member's_sign": {"agree": 2, "disagree": 0}, "on_each_pair's_order": {"agree": 0, "disagree": 1}}, "r²SCAN against r²SCAN+rVV10": {"on_each_member's_sign": {"agree": 2, "disagree": 0}, "on_each_pair's_order": {"agree": 1, "disagree": 0}, "mean_difference": 24.5, "mean_absolute_difference_as_percent_of_the_mean_size": 9.3, "mean_absolute_difference_in_changes_between_members_as_percent_of_their_mean_size": 26.8}, "PBEsol against r²SCAN+rVV10": {"on_each_member's_sign": {"agree": 2, "disagree": 0}, "on_each_pair's_order": {"agree": 0, "disagree": 1}, "mean_difference": -86.0, "mean_absolute_difference_as_percent_of_the_mean_size": 32.7, "mean_absolute_difference_in_changes_between_members_as_percent_of_their_mean_size": 117.9}, "LDA against r²SCAN+rVV10": {"on_each_member's_sign": {"agree": 2, "disagree": 0}, "on_each_pair's_order": {"agree": 0, "disagree": 1}, "mean_difference": -86.5, "mean_absolute_difference_as_percent_of_the_mean_size": 32.9, "mean_absolute_difference_in_changes_between_members_as_percent_of_their_mean_size": 119.6}, "HSE06 against r²SCAN+rVV10": {"on_each_member's_sign": {"agree": 2, "disagree": 0}, "on_each_pair's_order": {"agree": 1, "disagree": 0}, "mean_difference": -4.5, "mean_absolute_difference_as_percent_of_the_mean_size": 1.7, "mean_absolute_difference_in_changes_between_members_as_percent_of_their_mean_size": 1.8}}}, {"quantity": "the barrier to uniform reversal with the lattice held, in meV per cell", "methods_and_checks": ["Plane-wave PAW DFT in VASP, for free-standing layers with static nuclei, each in its method's own structure. Any values in HSE06 or the RPA are instead single points on the r²SCAN+rVV10 structures. Each layer's type of structure is assumed, and it may never have been made in that form. The layer has two puckered planes, in a rectangular cell of 4 atoms. Its polar shift is the metals' along x (armchair), against the chalcogens that they face across the layer. The barrier is the top of the path over the polar form, with that form's lattice held. A free lattice could instead turn its polar axis by way of the form with the shift along the diagonal, which lies far lower. Polarisations, energies and gaps weren't checked against measurements. r²SCAN+rVV10's polar displacements are 21% off those measured in bulk crystals."], "members": [{"member": "PbSnSeTe (Sn and Se above, Pb and Te below)", "note": "In r²SCAN+rVV10 another form lies lower. In LDA its energies are single points with 20×20 k-points, which is finer than in most cases.", "r²SCAN+rVV10": 72.31, "r²SCAN": 94.04, "PBEsol": 21.59, "LDA": 18.06, "HSE06": 71.86}, {"member": "Sn₂SeTe (Sn and Se above, Sn and Te below)", "note": "In PBEsol and LDA its energies are single points with 20×20 k-points, which is finer than in most cases.", "r²SCAN+rVV10": 71.33, "r²SCAN": 118.81, "PBEsol": 6.84, "LDA": 5.47, "HSE06": 70.32}], "agreement": {"margin": 0.5, "all methods": {"on_each_member's_sign": {"agree": 2, "disagree": 0}, "on_each_pair's_order": {"agree": 0, "disagree": 1}}, "r²SCAN against r²SCAN+rVV10": {"on_each_member's_sign": {"agree": 2, "disagree": 0}, "on_each_pair's_order": {"agree": 0, "disagree": 1}, "mean_difference": 34.6, "mean_absolute_difference_as_percent_of_the_mean_size": 48.2, "mean_absolute_difference_in_changes_between_members_as_percent_of_their_mean_size": 2627.6}, "PBEsol against r²SCAN+rVV10": {"on_each_member's_sign": {"agree": 2, "disagree": 0}, "on_each_pair's_order": {"agree": 1, "disagree": 0}, "mean_difference": -57.6, "mean_absolute_difference_as_percent_of_the_mean_size": 80.2, "mean_absolute_difference_in_changes_between_members_as_percent_of_their_mean_size": 1405.1}, "LDA against r²SCAN+rVV10": {"on_each_member's_sign": {"agree": 2, "disagree": 0}, "on_each_pair's_order": {"agree": 1, "disagree": 0}, "mean_difference": -60.1, "mean_absolute_difference_as_percent_of_the_mean_size": 83.6, "mean_absolute_difference_in_changes_between_members_as_percent_of_their_mean_size": 1184.7}, "HSE06 against r²SCAN+rVV10": {"on_each_member's_sign": {"agree": 2, "disagree": 0}, "on_each_pair's_order": {"agree": 1, "disagree": 0}, "mean_difference": -0.73, "mean_absolute_difference_as_percent_of_the_mean_size": 1.0, "mean_absolute_difference_in_changes_between_members_as_percent_of_their_mean_size": 57.1}}}, {"quantity": "the energy with no polar shift over the polar form's, on that form's lattice, in meV per cell", "methods_and_checks": ["Plane-wave PAW DFT in VASP, for free-standing layers with static nuclei, each in its method's own structure. Any values in HSE06 or the RPA are instead single points on the r²SCAN+rVV10 structures. Each layer's type of structure is assumed, and it may never have been made in that form. The layer has two puckered planes, in a rectangular cell of 4 atoms. Its polar shift is the metals' along x (armchair), against the chalcogens that they face across the layer. The barrier is the top of the path over the polar form, with that form's lattice held. A free lattice could instead turn its polar axis by way of the form with the shift along the diagonal, which lies far lower. Polarisations, energies and gaps weren't checked against measurements. r²SCAN+rVV10's polar displacements are 21% off those measured in bulk crystals."], "members": [{"member": "PbSnSeTe (Sn and Se above, Pb and Te below)", "note": "In r²SCAN+rVV10 another form lies lower. In LDA its energies are single points with 20×20 k-points, which is finer than in most cases.", "r²SCAN+rVV10": 125.39, "r²SCAN": 157.81, "PBEsol": 43.8, "LDA": 36.63, "HSE06": 121.6}, {"member": "Sn₂SeTe (Sn and Se above, Sn and Te below)", "note": "In PBEsol and LDA its energies are single points with 20×20 k-points, which is finer than in most cases.", "r²SCAN+rVV10": 101.63, "r²SCAN": 157.49, "PBEsol": 12.83, "LDA": 10.33, "HSE06": 97.79}], "agreement": {"margin": 0.5, "all methods": {"on_each_member's_sign": {"agree": 2, "disagree": 0}, "on_each_pair's_order": {"agree": 0, "disagree": 0, "too_close_to_tell": 1}}, "r²SCAN against r²SCAN+rVV10": {"on_each_member's_sign": {"agree": 2, "disagree": 0}, "on_each_pair's_order": {"agree": 0, "disagree": 0, "too_close_to_tell": 1}, "mean_difference": 44.1, "mean_absolute_difference_as_percent_of_the_mean_size": 38.9, "mean_absolute_difference_in_changes_between_members_as_percent_of_their_mean_size": 98.7}, "PBEsol against r²SCAN+rVV10": {"on_each_member's_sign": {"agree": 2, "disagree": 0}, "on_each_pair's_order": {"agree": 1, "disagree": 0}, "mean_difference": -85.2, "mean_absolute_difference_as_percent_of_the_mean_size": 75.1, "mean_absolute_difference_in_changes_between_members_as_percent_of_their_mean_size": 30.3}, "LDA against r²SCAN+rVV10": {"on_each_member's_sign": {"agree": 2, "disagree": 0}, "on_each_pair's_order": {"agree": 1, "disagree": 0}, "mean_difference": -90.0, "mean_absolute_difference_as_percent_of_the_mean_size": 79.3, "mean_absolute_difference_in_changes_between_members_as_percent_of_their_mean_size": 10.7}, "HSE06 against r²SCAN+rVV10": {"on_each_member's_sign": {"agree": 2, "disagree": 0}, "on_each_pair's_order": {"agree": 1, "disagree": 0}, "mean_difference": -3.81, "mean_absolute_difference_as_percent_of_the_mean_size": 3.4, "mean_absolute_difference_in_changes_between_members_as_percent_of_their_mean_size": 0.2}}}, {"quantity": "the polar shift along x, in Å", "methods_and_checks": ["Plane-wave PAW DFT in VASP, for free-standing layers with static nuclei, each in its method's own structure. Any values in HSE06 or the RPA are instead single points on the r²SCAN+rVV10 structures. Each layer's type of structure is assumed, and it may never have been made in that form. The layer has two puckered planes, in a rectangular cell of 4 atoms. Its polar shift is the metals' along x (armchair), against the chalcogens that they face across the layer. The barrier is the top of the path over the polar form, with that form's lattice held. A free lattice could instead turn its polar axis by way of the form with the shift along the diagonal, which lies far lower. Polarisations, energies and gaps weren't checked against measurements. r²SCAN+rVV10's polar displacements are 21% off those measured in bulk crystals."], "members": [{"member": "PbSnSeTe (Sn and Se above, Pb and Te below)", "note": "In r²SCAN+rVV10 another form lies lower. In LDA its energies are single points with 20×20 k-points, which is finer than in most cases.", "r²SCAN+rVV10": 0.322, "r²SCAN": 0.358, "PBEsol": 0.23, "LDA": 0.218}, {"member": "Sn₂SeTe (Sn and Se above, Sn and Te below)", "note": "In PBEsol and LDA its energies are single points with 20×20 k-points, which is finer than in most cases.", "r²SCAN+rVV10": 0.346, "r²SCAN": 0.409, "PBEsol": 0.182, "LDA": 0.171}], "agreement": {"margin": 0.01, "all methods": {"on_each_member's_sign": {"agree": 2, "disagree": 0}, "on_each_pair's_order": {"agree": 0, "disagree": 1}}, "r²SCAN against r²SCAN+rVV10": {"on_each_member's_sign": {"agree": 2, "disagree": 0}, "on_each_pair's_order": {"agree": 1, "disagree": 0}, "mean_difference": 0.0495, "mean_absolute_difference_as_percent_of_the_mean_size": 14.8, "mean_absolute_difference_in_changes_between_members_as_percent_of_their_mean_size": 112.5}, "PBEsol against r²SCAN+rVV10": {"on_each_member's_sign": {"agree": 2, "disagree": 0}, "on_each_pair's_order": {"agree": 0, "disagree": 1}, "mean_difference": -0.128, "mean_absolute_difference_as_percent_of_the_mean_size": 38.3, "mean_absolute_difference_in_changes_between_members_as_percent_of_their_mean_size": 300.0}, "LDA against r²SCAN+rVV10": {"on_each_member's_sign": {"agree": 2, "disagree": 0}, "on_each_pair's_order": {"agree": 0, "disagree": 1}, "mean_difference": -0.139, "mean_absolute_difference_as_percent_of_the_mean_size": 41.8, "mean_absolute_difference_in_changes_between_members_as_percent_of_their_mean_size": 295.8}}}, {"quantity": "the gap, in eV", "methods_and_checks": ["Plane-wave PAW DFT in VASP, for free-standing layers with static nuclei, each in its method's own structure. Any values in HSE06 or the RPA are instead single points on the r²SCAN+rVV10 structures. Each layer's type of structure is assumed, and it may never have been made in that form. The layer has two puckered planes, in a rectangular cell of 4 atoms. Its polar shift is the metals' along x (armchair), against the chalcogens that they face across the layer. The barrier is the top of the path over the polar form, with that form's lattice held. A free lattice could instead turn its polar axis by way of the form with the shift along the diagonal, which lies far lower. Polarisations, energies and gaps weren't checked against measurements. r²SCAN+rVV10's polar displacements are 21% off those measured in bulk crystals."], "members": [{"member": "PbSnSeTe (Sn and Se above, Pb and Te below)", "note": "In r²SCAN+rVV10 another form lies lower. In LDA its energies are single points with 20×20 k-points, which is finer than in most cases.", "r²SCAN+rVV10": 1.381, "r²SCAN": 1.458, "PBEsol": 0.914, "LDA": 0.832, "HSE06": 1.581}, {"member": "Sn₂SeTe (Sn and Se above, Sn and Te below)", "note": "In PBEsol and LDA its energies are single points with 20×20 k-points, which is finer than in most cases.", "r²SCAN+rVV10": 1.024, "r²SCAN": 1.13, "PBEsol": 0.529, "PBEsol with spin–orbit coupling": 0.426, "LDA": 0.459, "HSE06": 1.208}], "agreement": {"margin": 0.02, "all methods": {"on_each_member's_sign": {"agree": 2, "disagree": 0}, "on_each_pair's_order": {"agree": 1, "disagree": 0}}, "r²SCAN against r²SCAN+rVV10": {"on_each_member's_sign": {"agree": 2, "disagree": 0}, "on_each_pair's_order": {"agree": 1, "disagree": 0}, "mean_difference": 0.0915, "mean_absolute_difference_as_percent_of_the_mean_size": 7.6, "mean_absolute_difference_in_changes_between_members_as_percent_of_their_mean_size": 8.1}, "PBEsol against r²SCAN+rVV10": {"on_each_member's_sign": {"agree": 2, "disagree": 0}, "on_each_pair's_order": {"agree": 1, "disagree": 0}, "mean_difference": -0.481, "mean_absolute_difference_as_percent_of_the_mean_size": 40.0, "mean_absolute_difference_in_changes_between_members_as_percent_of_their_mean_size": 7.8}, "LDA against r²SCAN+rVV10": {"on_each_member's_sign": {"agree": 2, "disagree": 0}, "on_each_pair's_order": {"agree": 1, "disagree": 0}, "mean_difference": -0.557, "mean_absolute_difference_as_percent_of_the_mean_size": 46.3, "mean_absolute_difference_in_changes_between_members_as_percent_of_their_mean_size": 4.5}, "HSE06 against r²SCAN+rVV10": {"on_each_member's_sign": {"agree": 2, "disagree": 0}, "on_each_pair's_order": {"agree": 1, "disagree": 0}, "mean_difference": 0.192, "mean_absolute_difference_as_percent_of_the_mean_size": 16.0, "mean_absolute_difference_in_changes_between_members_as_percent_of_their_mean_size": 4.5}}}]}